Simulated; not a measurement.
{"formula": "Rb2LiVO4", "space_group": "Cmc2_1", "property": "second-order optical susceptibility", "method": {"name": "r²SCAN perturbation theory to third order, for the electrons at low frequency with the ions held", "program": "The DFT code, with our own scripts for the figures over directions", "known_error": "In our tests on 17 crystals with gaps over 1.5 eV in r²SCAN, a main entry was typically 15% from the one measured with infrared light and at worst 3 times it, in NaNO₂, and small entries were far rougher."}, "notes": ["The response has local fields but no excitons, and keeps r²SCAN's own gap, which is about 4.4 eV on its k-mesh, though a mesh can miss the band edges.", "d is half of χ⁽²⁾, in Voigt's notation with x, y and z along a, b and c. Symmetry, and Kleinman's at low frequency, gives the entries that aren't listed, and all change sign in the inverted crystal.", "A powder's d is Kurtz and Perry's root mean square over orientations, which ignores phase matching. The largest d is a size, without its sign.", "Miller's ratio is the powder's d over the cube of the mean linear susceptibility.", "The remaining notes are on the crystal's structure and ground state.", "In a chromate or an alkali metal's vanadate, the gap in r²SCAN can be too wide, as four were by 15 to 23% in our tests."], "structure": {"cell": {"a": 5.859, "b": 11.684, "c": 7.878}, "sites": [["Rb", "4a", 0, 0.062, 0], ["Rb", "4a", 0, 0.3952, 0.1402], ["Li", "4a", 0, 0.2012, 0.4188], ["V", "4a", 0, 0.3091, 0.7008], ["O", "4a", 0, 0.1638, 0.6674], ["O", "4a", 0, 0.3656, 0.5002], ["O", "8b", 0.2385, 0.3535, 0.8074]], "relaxed_in": "r²SCAN", "starting_structure": "a measured one from the Crystallography Open Database"}, "values": {"powder_d_pm_per_V": 1.61, "largest_d_with_pump_and_harmonic_polarised_alike_pm_per_V": 2.67, "light_polarised_for_that_d": "at θ = 58° from z and φ = 0° from x", "d_pm_per_V": {"d31": 2.51, "d33": -1.33, "d32": -0.6}, "refractive_indices_for_light_polarised": {"along a": 1.667, "along b": 1.648, "along c": 1.674}, "miller_ratio_pm_per_V": 0.293}, "ground_state": {"method": "r²SCAN", "program": "dft", "energy_above_hull_meV_per_atom": 0, "magnetic_order": "none"}, "run_times": {"this_property": ["r²SCAN DFPT Raman tensors and χ⁽²⁾ with their ground state (16 atoms, 18 k-points, 48-point k-mesh for the density and further k-points of its own for the field's response): 32 s on 16 vCPUs (AMD EPYC)."]}}